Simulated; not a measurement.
{"formula": "Y4Ti2Nb2O15", "space_group": "Imm2", "property": "electric field gradients and quadrupole couplings", "method": {"name": "r²SCAN", "program": "dft", "known_error": "In our tests on 74 crystals, 83 quadrupole couplings of various elements lay typically 10% from the measured ones, and within 25% four times in five, though small ones can be far off."}, "notes": ["The gradients are for atoms at rest. Vzz is the tensor's principal value of largest size. A coupling is the size of eQVzz/h, for the isotope's tabulated quadrupole moment Q (Stone, IAEA, INDC(NDS)-0833, 2021). A site's number counts its element's sites in the structure's order.", "The remaining notes are on the crystal's structure and ground state.", "In a wide-gap oxide of Ti, V, Nb, Ta, Mo or W, the gap in r²SCAN is typically 0 to 15% below the measured edge of absorption, by our tests."], "caution": "Some of these results are doubtful; see the notes after them.", "structure": {"cell": {"a": 7.14, "b": 7.277, "c": 10.229}, "sites": [["Y", "4c", 0.2483, 0, 0], ["Y", "4d", 0, 0.2446, 0.2443], ["Ti", "4c", 0.2346, 0, 0.5086], ["Nb", "4d", 0, 0.2377, 0.7444], ["O", "2a", 0, 0, 0.1256], ["O", "2a", 0, 0, 0.4001], ["O", "2a", 0, 0, 0.6341], ["O", "2a", 0, 0, 0.8606], ["O", "2b", 0, 0.5, 0.0658], ["O", "2b", 0, 0.5, 0.3688], ["O", "2b", 0, 0.5, 0.6688], ["O", "8e", 0.2024, 0.3008, 0.8626], ["O", "8e", 0.2293, 0.2295, 0.6117]], "relaxed_in": "r²SCAN", "starting_structure": "a calculated one from the Alexandria database"}, "values": {"sites": {"Y1": {"Vzz_1e21_V_per_m2": -9.86, "asymmetry": 0.03}, "Y2": {"Vzz_1e21_V_per_m2": -12.1, "asymmetry": 0.1}, "Ti": {"Vzz_1e21_V_per_m2": 3.39, "asymmetry": 0.66, "isotope": "49Ti", "quadrupole_coupling_size_MHz": 20.2, "highest_NQR_line_MHz": 4.14}, "Nb": {"Vzz_1e21_V_per_m2": 4.78, "asymmetry": 0.9, "Vzz_axis": "towards a neighbouring O", "isotope": "93Nb", "quadrupole_coupling_size_MHz": 37.0, "highest_NQR_line_MHz": 5.74}, "O1": {"Vzz_1e21_V_per_m2": 0.62, "asymmetry": 0.84, "isotope": "17O", "quadrupole_coupling_size_MHz": 0.382, "highest_NQR_line_MHz": 0.104}, "O2": {"Vzz_1e21_V_per_m2": -1.93, "asymmetry": 0.39, "isotope": "17O", "quadrupole_coupling_size_MHz": 1.2, "highest_NQR_line_MHz": 0.35}, "O3": {"Vzz_1e21_V_per_m2": 1.09, "asymmetry": 0.48, "isotope": "17O", "quadrupole_coupling_size_MHz": 0.672, "highest_NQR_line_MHz": 0.194}, "O4": {"Vzz_1e21_V_per_m2": -2.02, "asymmetry": 0.84, "isotope": "17O", "quadrupole_coupling_size_MHz": 1.25, "highest_NQR_line_MHz": 0.34}, "O5": {"Vzz_1e21_V_per_m2": -3.29, "asymmetry": 0.36, "isotope": "17O", "quadrupole_coupling_size_MHz": 2.04, "highest_NQR_line_MHz": 0.596}, "O6": {"Vzz_1e21_V_per_m2": -0.117, "asymmetry": 0.23, "isotope": "17O", "quadrupole_coupling_size_MHz": 0.072, "highest_NQR_line_MHz": 0.021}, "O7": {"Vzz_1e21_V_per_m2": -2.63, "asymmetry": 0.96, "isotope": "17O", "quadrupole_coupling_size_MHz": 1.63, "highest_NQR_line_MHz": 0.434}, "O8": {"Vzz_1e21_V_per_m2": -2.16, "asymmetry": 0.77, "isotope": "17O", "quadrupole_coupling_size_MHz": 1.34, "highest_NQR_line_MHz": 0.368}, "O9": {"Vzz_1e21_V_per_m2": -2.22, "asymmetry": 0.45, "isotope": "17O", "quadrupole_coupling_size_MHz": 1.37, "highest_NQR_line_MHz": 0.397}}}, "ground_state": {"method": "r²SCAN", "program": "dft", "energy_above_hull_meV_per_atom": 66, "magnetic_order": "none"}, "notes_on_the_results": {"notes": ["By Löwdin's projections, Nb's d orbitals hold 3.00 electrons, and dxy + dx²−y² − (dxz + dyz)/2 − dz² is +0.04, with z along the axis of Vzz. These counts move charge from anions to cations, so they compare only between sites with like neighbours, and to about 0.03 electron. A positive imbalance makes Vzz more positive, but uneven p orbitals, which aren't counted, often outweigh it.", "Where the asymmetry is near 1, Vzz's sign and axis say little."]}, "run_times": {"this_property": ["r²SCAN single point with electric field gradients (23 atoms, 144 k-points): 39 s on 4 vCPUs (AMD EPYC).", "r²SCAN single point (23 atoms, 144 k-points): 57 s on 4 vCPUs (AMD EPYC).", "Together these used 6.4 vCPU-minutes."]}}